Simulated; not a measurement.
{"property": "core-level binding energies and their shifts (XPS)", "surface": "bare Si(100), with buckled dimers (p(2×2))", "species": "SF6 (sulfur hexafluoride), after a reaction on the surface. It is split into F3S (bonded to the surface's Si) and 3 × F (bonded to the surface's Si). Within the adsorbate 3 S–F bonds opened.", "structure_from": "r²SCAN+rVV10 in our DFT code relaxed it, after a search with a learned potential. That search was for the whole adsorbate and met this product on the way, so other products may lie lower, and the barrier to it wasn't calculated. In that functional it lies at -8.92 eV from the clean slab and the free adsorbate.", "series": ["Core levels of the products of the adsorption of fluorinating gases on bare Si(100), with buckled dimers (p(2×2)), changing the gas", "Core levels of the products of the adsorption of compounds of S on bare Si(100), with buckled dimers (p(2×2)), changing the ligands", "Core levels of the products of the adsorption of SF6 on Si(100), changing how the surface is ended"], "slab": "The slab was cut from the bulk crystal, with 7 atomic layers and an H-capped back. The lowest 2 layers and their H are held. Here its cell has 56 Si, 16 H, S and 6 F in all, on 1.18 nm², which makes 0.85 of the added species per nm². The p(2×2) buckling stands in for the real face's closely related c(4×2).", "definition": "A binding energy is the energy that takes one electron out of that atom's core shell, with the other electrons relaxed and the nuclei held, as in the main line of an X-ray photoelectron spectrum (XPS). It counts from the clean face's vacuum level, with the substrate's own lines held where they are on the clean face, as spectra are aligned in practice. A measured spectrum counts from the sample's Fermi level, and so lies several eV lower, so it's the distances between the lines here, the substrate's included, that compare with one. A shift is this line less the other, so that a positive one is a higher binding energy. Its initial-state part is the change in the depth of the shell's Kohn–Sham level without a hole, and its final-state part is the rest, which is negative where the hole is better screened. Satellites, multiplets and vibrations are left out.", "method": "Plane-wave PAW DFT in VASP 6.6.1, in r²SCAN, HSE06 and PBEsol, all on that one structure, with a cutoff of 450 eV, real-space projectors, Gaussian smearing of 0.05 eV, a shifted 2×2 mesh, and the Coulomb kernel cut off across the vacuum. The PAW files are Si_GW, H, S_GW and F. Each energy is the difference of two self-consistent total energies, with and without the hole (ΔSCF). The hole is spherical and has no spin, and the rest of the core is frozen. The runs have no spin. The electron leaves the slab. Our own classical correction turns the thin slab, with a hole in every cell, into a thick solid with one hole. It treats the hole as a charge in a layered dielectric (after Komsa and Pasquarello, Phys. Rev. Lett. 110, 095505, 2013), whose permittivity is the slab's own answer to a field in r²SCAN. With a hole the bands' fillings are held, with few or no empty bands, so VASP's warnings of too few bands and of their order are expected. The energy is minimised until a step gains under 3 meV, or for at most 16 steps (twice, if those still gain over 30), in PBEsol from the ground state's orbitals, and then in each other functional from the last one's. That aims at the state which grows out of the ground state, though where the hole pulls an empty level down, electrons can drift into it. HSE06 took one point of that mesh, plus r²SCAN's change from there to the whole mesh. Charges are Bader's, from critic2, and count the hole's own. They're only a rough guide to a shift, since a hole makes its atom's basin swell, and the border between two atoms of one element moves easily. So a species' gain of Bader electrons overstates what the hole draws from the slab, most of all where its atom is bonded to the surface. A bond here is a distance within about 0.4 Å of the sum of two covalent radii.", "scale": "The calculation gives only differences, so each functional is made to match one measured line of each element, which no shift depends on: S 2p3/2 at 170.2 eV in H2S gas (as given by Jolly, 1980); F 1s at 694.31 eV in HF gas (as given by Beach, 1985); Si 2p3/2 at 107.1 eV in SiH4 gas (our estimate from the 107.3 eV that Ozaki et al., 2016 give for Si 2p, which we take for the doublet's centre).", "known_errors": "Our lab check was on bare and ended faces of Si, Ge, diamond and SiC, small organic molecules on Si and Ge, and bare III–V faces. r²SCAN missed 31 measured shifts between two lines of one element in one sample by 0.12 eV on average, or 25% of their mean size (HSE06 by 0.12 eV and PBEsol by 0.14 eV), and by 0.6 at most, and had the right sign in 24 of the 25 of 0.2 eV or more. It missed 6 distances between lines of unlike elements by 0.17 eV on average, or 0.06% (HSE06 by 0.16 eV and PBEsol by 0.24 eV), and by 0.3 at most. In a change of those from one species or surface to another it missed by 0.23 eV, or 25% of the changes' mean size. That met our own marks. It had no case like this one, with such a species on this sort of substrate, so these values' errors may be larger. On the molecules by which we chose the PAW files, r²SCAN's shifts differed on average from those of all-electron PySCF, whose whole core relaxes, by 0.29 eV for S (6%; 6 molecules; 0.05 eV in the final-state part alone), 0.03 eV for F (3%; 8 molecules; 0.01 eV in the final-state part alone) and 0.18 eV for Si (7%; 6 molecules; 0.11 eV in the final-state part alone). In tests on a few insulators and semiconductors, a line moved by 0.03 eV on average and 0.16 at most with the holes twice as far apart, at the same coverage (21 holes, in PBEsol); by 0.03 eV on average and 0.10 at most with a thicker slab (9 holes, in PBEsol); by 0.01 eV on average and 0.08 at most with a finer k-mesh (15 holes, in PBEsol); by 0.03 eV on average and 0.13 at most with a cutoff of 600 eV and exact projectors (9 holes, in r²SCAN). No shift of a surface species from a free molecule was checked against measurements, and such a one also has the error of the face's vacuum level. The lines are for this coverage, and include the field of the species in the other cells. In three PBEsol tests outside metals, a quarter of the coverage moved a line by 0.14 to 0.37 eV, or 14 to 27% of the species' change to the vacuum level. A line also depends on its structure: bonds 0.02 Å shorter moved one molecule's Hf 4f by 0.22 eV.", "substrate": {"about": "Its own lines are of a hole on one atom near the clean slab's middle, which is only 4 Å under its outermost atoms, moved by their initial-state shifts to the mean of that element's atoms there.", "binding_energy_eV": {"Si 2p3/2": {"r²SCAN": 104.24, "HSE06": 104.29, "PBEsol": 104.34}}, "standard_deviation_of_those_atoms'_levels_in_r²SCAN_eV": {"Si": 0.17}, "electronic_permittivity_in_the_slab's_middle_in_r²SCAN": 12.1, "change_of_the_vacuum_level_from_the_clean_face's_in_r²SCAN_eV": 0.64}, "lines": [{"line": "S 2p3/2", "atom": "S1", "which_is": "S in F3S, bonded to 3 F, and to Si of the surface", "atoms_like_it_with_itself": 1, "bond_lengths_ang": {"F": [1.61, 1.72, 1.75], "surface Si": [2.26]}, "height_over_the_clean_face's_outermost_heavy_atom_ang": 1.5, "doubt": "Its energy was slow to settle, probably as electrons drifted into a level that the hole pulls down. So every functional's value may include some or all of that transfer, and a measured line may be split, or lie higher. ", "binding_energy_eV": {"r²SCAN": 171.45, "HSE06": 171.77, "PBEsol": 171.23}, "shifts": [{"from": "free SF6's S bonded to 6 F", "eV": {"r²SCAN": -8.63, "HSE06": -8.62, "PBEsol": -8.34}, "initial-state_part_in_r²SCAN_eV": -5.62, "final-state_part_in_r²SCAN_eV": -3.01}], "in_r²SCAN": {"bader_charge_without_and_with_the_hole_e": [1.21, 1.02], "species'_gain_of_bader_electrons_with_the_hole": 0.54, "correction_for_the_hole's_images_already_included_eV": 2.44}}, {"line": "F 1s", "atom": "F2", "which_is": "F, bonded to Si of the surface", "atoms_like_it_with_itself": 3, "bond_lengths_ang": {"surface Si": [1.6]}, "height_over_the_clean_face's_outermost_heavy_atom_ang": 1.2, "binding_energy_eV": {"r²SCAN": 690.5, "HSE06": 690.37, "PBEsol": 690.42}, "shifts": [{"from": "free SF6's F bonded to S", "eV": {"r²SCAN": -4.38, "HSE06": -4.52, "PBEsol": -4.38}, "initial-state_part_in_r²SCAN_eV": -1.88, "final-state_part_in_r²SCAN_eV": -2.5}], "in_r²SCAN": {"bader_charge_without_and_with_the_hole_e": [-0.85, -0.05], "species'_gain_of_bader_electrons_with_the_hole": 0.15, "correction_for_the_hole's_images_already_included_eV": 2.53}}, {"line": "F 1s", "atom": "F3", "which_is": "F in F3S, bonded to S", "atoms_like_it_with_itself": 2, "bond_lengths_ang": {"S": [1.75]}, "height_over_the_clean_face's_outermost_heavy_atom_ang": 0.8, "binding_energy_eV": {"r²SCAN": 689.31, "HSE06": 689.17, "PBEsol": 689.25}, "shifts": [{"from": "free SF6's F bonded to S", "eV": {"r²SCAN": -5.57, "HSE06": -5.72, "PBEsol": -5.54}, "initial-state_part_in_r²SCAN_eV": -2.37, "final-state_part_in_r²SCAN_eV": -3.2}], "in_r²SCAN": {"bader_charge_without_and_with_the_hole_e": [-0.67, 0.01], "species'_gain_of_bader_electrons_with_the_hole": 0.24, "range_of_the_like_atoms'_initial-state_shifts_from_this_one_eV": [0.0, 0.16], "correction_for_the_hole's_images_already_included_eV": 2.55}}, {"line": "F 1s", "atom": "F4", "which_is": "F in F3S, bonded to S", "atoms_like_it_with_itself": 1, "bond_lengths_ang": {"S": [1.61]}, "height_over_the_clean_face's_outermost_heavy_atom_ang": 1.3, "doubt": "Its energy was slow to settle, probably as electrons drifted into a level that the hole pulls down. So every functional's value may include some or all of that transfer, and a measured line may be split, or lie higher. ", "binding_energy_eV": {"r²SCAN": 691.27, "HSE06": 691.3, "PBEsol": 691.14}, "shifts": [{"from": "free SF6's F bonded to S", "eV": {"r²SCAN": -3.61, "HSE06": -3.59, "PBEsol": -3.65}, "initial-state_part_in_r²SCAN_eV": -0.53, "final-state_part_in_r²SCAN_eV": -3.08}], "in_r²SCAN": {"bader_charge_without_and_with_the_hole_e": [-0.66, 0.02], "species'_gain_of_bader_electrons_with_the_hole": 0.43, "correction_for_the_hole's_images_already_included_eV": 2.51}}, {"line": "Si 2p3/2", "atom": "Si5", "which_is": "surface Si bonded to 3 Si, and to F of the species", "atoms_like_it_with_itself": 3, "bond_lengths_ang": {"Si": [2.35, 2.36, 2.42], "species F": [1.61]}, "height_over_the_clean_face's_outermost_heavy_atom_ang": -0.3, "binding_energy_eV": {"r²SCAN": 105.45, "HSE06": 105.51, "PBEsol": 105.42}, "shifts": [{"from": "the substrate's own line", "eV": {"r²SCAN": 1.2, "HSE06": 1.22, "PBEsol": 1.08}, "initial-state_part_in_r²SCAN_eV": 0.78, "final-state_part_in_r²SCAN_eV": 0.42}], "in_r²SCAN": {"bader_charge_without_and_with_the_hole_e": [0.84, -0.23], "range_of_the_like_atoms'_initial-state_shifts_from_this_one_eV": [-0.12, 0.03], "correction_for_the_hole's_images_already_included_eV": 2.29}}, {"line": "Si 2p3/2", "atom": "Si6", "which_is": "surface Si bonded to 3 Si, and to S of the species", "atoms_like_it_with_itself": 1, "bond_lengths_ang": {"Si": [2.34, 2.34, 2.42], "species S": [2.26]}, "height_over_the_clean_face's_outermost_heavy_atom_ang": -0.4, "binding_energy_eV": {"r²SCAN": 104.92, "HSE06": 105.05, "PBEsol": 104.94}, "shifts": [{"from": "the substrate's own line", "eV": {"r²SCAN": 0.68, "HSE06": 0.76, "PBEsol": 0.6}, "initial-state_part_in_r²SCAN_eV": 0.52, "final-state_part_in_r²SCAN_eV": 0.16}], "in_r²SCAN": {"bader_charge_without_and_with_the_hole_e": [0.31, -0.82], "correction_for_the_hole's_images_already_included_eV": 2.33}}], "agreement_of_the_functionals": {"shifts_whose_sign_they_agree_on": 6, "shifts_whose_sign_they_disagree_on": 0, "their_mean_span": "0.16 eV, or 4% of the shifts' mean size"}, "clean_face's_top_atoms'_binding_energies_in_r²SCAN_eV": ["Si bonded to 3 Si, 0.0 Å deep: 103.74", "Si bonded to 4 Si, 1.5 Å deep: 104.27", "Si bonded to 3 Si, 0.7 Å deep: 104.46"], "structure": {"about": "In Å, with z along the outward normal. The atoms with lines are numbered, and the rest of the species and the slab's nearest atoms follow.", "cell_ang": [[10.872, 0.0, 0.0], [0.0, 10.872, 0.0], [0.0, 0.0, 22.0]], "atoms": ["S1 0.00 0.00 0.00", "F2 -3.05 2.66 -0.31", "F3 0.28 -1.57 -0.72", "F4 1.56 0.27 -0.25", "Si5 5.53 -0.44 -1.82", "Si6 -0.97 0.59 -1.95", "F 5.12 -0.05 -0.32", "F 7.64 -2.50 -0.31", "F -0.12 1.65 0.44", "Si -2.65 2.32 -1.83", "Si 7.22 -2.16 -1.83", "Si -1.87 -1.25 -3.06", "Si 0.85 1.51 -3.10", "Si 3.71 -1.32 -3.04", "Si 6.42 1.38 -3.03", "Si -1.67 4.12 -2.99", "Si 6.24 -3.96 -2.99", "Si -3.17 0.07 -4.52", "Si -0.49 2.81 -4.55", "Si 0.90 -4.16 -2.97", "Si 5.03 -2.64 -4.51", "Si 2.97 -3.39 -2.24"]}, "run_times": ["the ground state of a slab in VASP, in PBEsol and then r²SCAN, with its answer to a field (79 atoms): 448 s on 16 vCPUs (AMD EPYC).", "the ground state of a slab in VASP, in PBEsol and then r²SCAN and then HSE06 (79 atoms): 458 s on 16 vCPUs (AMD EPYC).", "a core hole of a slab in VASP, in PBEsol and then r²SCAN, 6 runs (79 atoms): 213 to 270 s each on 16 vCPUs (AMD EPYC).", "a core hole of a slab in VASP, in PBEsol and then r²SCAN and then HSE06, 6 runs (79 atoms): 228 to 633 s each on 16 vCPUs (AMD EPYC, Intel Xeon)."]}